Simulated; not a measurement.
{"formula": "NiPd3Pt4", "space_group": "C2/m", "property": "electric field gradients and quadrupole couplings", "method": {"name": "r²SCAN", "program": "our DFT code", "known_error": "These runs use our DFT code's usual PAW data, as the ground state did."}, "notes": ["The gradients are for atoms at rest. Vzz is the tensor's principal value of largest size. A coupling is the size of eQVzz/h, for the isotope's tabulated quadrupole moment Q (Stone, IAEA, INDC(NDS)-0833, 2021). A site's number counts its element's sites in the structure's order.", "Spin–orbit coupling is left out, which can move the gradients at and beside Pt. In our tests it moved some heavy elements' by next to nothing, and Bi's in Bi₂Se₃ by over half.", "The gradients are those of the magnetic state, whose order, uneven filling of the orbitals or slight distortion can give a site a gradient or an asymmetry that the structure's symmetry forbids. Where it makes a site's atoms differ, the largest is given. An NQR line leaves out the hyperfine field of that order, which would split it.", "The remaining notes are on the crystal's structure and ground state.", "r²SCAN can give a metal moments that are too large, or that the real one lacks, and can choose the wrong order."], "caution": "Some of these results are doubtful; see the notes after them.", "structure": {"cell": {"a": 8.737, "b": 3.872, "c": 7.775, "beta": 116.67}, "sites": [["Ni", "2a", 0, 0, 0], ["Pd", "2c", 0, 0, 0.5], ["Pd", "4i", 0.4985, 0, 0.7551], ["Pt", "4i", 0.247, 0, 0.368], ["Pt", "4i", 0.2516, 0, 0.8789]], "relaxed_in": "r²SCAN", "starting_structure": "a calculated one from the Alexandria database"}, "values": {"sites": {"Ni": {"Vzz_1e21_V_per_m2": 3.6, "asymmetry": 0.26, "isotope": "61Ni", "quadrupole_coupling_size_MHz": 14.1, "highest_NQR_line_MHz": 7.13}, "Pd1": {"Vzz_1e21_V_per_m2": 2.16, "asymmetry": 0.74, "isotope": "105Pd", "quadrupole_coupling_size_MHz": 34.5, "highest_NQR_line_MHz": 9.53}, "Pd2": {"Vzz_1e21_V_per_m2": -0.71, "asymmetry": 0.58, "isotope": "105Pd", "quadrupole_coupling_size_MHz": 11.4, "highest_NQR_line_MHz": 3.23}, "Pt1": {"Vzz_1e21_V_per_m2": -1.12, "asymmetry": 0.1, "Vzz_axis": "at 57° to its shortest bond (to Ni)"}, "Pt2": {"Vzz_1e21_V_per_m2": 0.66, "asymmetry": 0.63, "Vzz_axis": "along b"}}}, "ground_state": {"method": "r²SCAN", "program": "our DFT code", "energy_above_hull_meV_per_atom": 28, "magnetic_order": "ferromagnetic"}, "notes_on_the_results": {"notes": ["At Pt1, a coarser mesh of k-points changes the gradient by 5%.", "The gradient at Pd1, Pd2, Pt1 and Pt2 is what is left of large parts that cancel. In our repeats of gradients over 0.3 × 10²¹ V/m² that passed our other checks, our DFT code's and VASP's sizes differed by over a quarter at 3 of 36 sites of Pd.", "The gradient at Ni is less sure than the known error says. In our repeats of gradients over 0.3 × 10²¹ V/m² that passed our other checks, our DFT code's and VASP's sizes differed by over a quarter at 17 of 48 sites of Ni, against 4% of the sites of most other elements.", "At Ni, Pd1 and Pd2, a coarser mesh of k-points may change the gradient by up to a quarter, or by 0.04 × 10²¹ V/m² where it is small.", "We haven't compared a gradient at Pt1 and Pt2 with measurement, so the known error doesn't cover it."]}, "run_times": {"this_property": ["Our DFT code, r²SCAN single point with electric field gradients (8 atoms, 3,600 k-points, spin-polarised): 11 min on 16 vCPUs (Intel Xeon).", "Our DFT code, r²SCAN single point with electric field gradients on a coarser k-mesh as a check (8 atoms, 1,728 k-points, spin-polarised): 2.6 min on 16 vCPUs (Intel Xeon).", "Together these used 3.6 vCPU-hours."]}}